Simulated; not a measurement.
{"formula": "Ba3Mg2Cu2Sb4", "space_group": "P-3m1", "property": "band gap", "method": {"name": "HSE06, without phonons or spin–orbit coupling, but for the values that name the coupling", "program": "dft", "known_error": "In our tests on 80 compounds of Cu or Ag, HSE06 missed the measured gap by 0.35 eV on average, and was usually too narrow."}, "notes": ["The change that spin–orbit coupling makes to the gap is from HSE06 made self-consistent with it."], "values": {"band_gap_eV": 0.72, "gap_type": "indirect", "valence_top_at": "Γ", "conduction_bottom_at": "L", "least_direct_gap_eV": 1.19, "least_direct_gap_at": "Γ", "band_gap_with_spin_orbit_eV": 0.55, "least_direct_gap_with_spin_orbit_eV": 1.02}, "structure": {"cell": {"a": 4.66, "c": 17.629}, "sites": [["Ba", "1a", 0, 0, 0], ["Ba", "2c", 0, 0, 0.2658], ["Mg", "2d", "1/3", "2/3", 0.4435], ["Cu", "2d", "1/3", "2/3", 0.8667], ["Sb", "2d", "1/3", "2/3", 0.1328], ["Sb", "2d", "1/3", "2/3", 0.6082]], "relaxed_in": "r²SCAN+rVV10", "starting_structure": "a calculated one, made by putting other elements into a structure from the Materials Project or the Crystallography Open Database and relaxing it with the learned potential PET-OMat"}, "ground_state": {"method": "r²SCAN+rVV10", "program": "dft", "energy_above_hull_meV_per_atom": 8, "band_gap_eV": 0.38, "band_gap_with_spin_orbit_eV": 0.25, "magnetic_order": "none"}, "run_times": {"this_property": ["HSE06 single point (11 atoms, 72 k-points): 26 s on 16 vCPUs (AMD EPYC).", "HSE06 single point with band energies (11 atoms, 16 k-points, bands at 1 k-point): 22 s on 16 vCPUs (AMD EPYC).", "HSE06+SOC single point with band energies (11 atoms, 16 k-points, bands at 1 k-point): 74 s on 32 vCPUs (AMD EPYC).", "Together these used 52 vCPU-minutes."]}}